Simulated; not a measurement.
{"formula": "Cs2NaInI4", "space_group": "P2/m", "property": "refractive index and optical absorption", "method": {"name": "r²SCAN+rVV10 by independent particles, moved to HSE06's gap, without excitons, local fields, phonons or spin–orbit coupling", "program": "dft", "known_error": "In our tests on 54 crystals with direct gaps over 1.2 eV, it missed the refractive index measured below the gap by 3% on average, while Abbe numbers were about a quarter too high, and absorption near the edge was often only half the measured."}, "notes": ["If p, d or f levels of I form a band edge, spin–orbit coupling mixes them, which can brighten a weak or forbidden transition, though not one that parity forbids, and can shrink the spread between polarisations.", "The onsets share the error of HSE06's gap. In our tests on 31 oxides and halides of Zn, Cd, Ga, In, Ge, Sn or Sb, HSE06's gap was nearly always narrower than the measured one, by 0.55 eV on average.", "Coordinates of k are in the reciprocal axes of the conventional cell.", "The remaining notes are on the crystal's structure and ground state.", "The gap of a halide in r²SCAN+rVV10 is typically 25 to 35% too narrow, by our tests."], "caution": "Some of these results are doubtful; see the notes after them.", "structure": {"cell": {"a": 8.768, "b": 4.995, "c": 8.874, "beta": 108.63}, "sites": [["Cs", "1a", 0, 0, 0], ["Cs", "1e", 0.5, 0.5, 0], ["Na", "1f", 0, 0.5, 0.5], ["In", "1g", 0.5, 0, 0.5], ["I", "2m", 0.2254, 0, 0.708], ["I", "2n", 0.2492, 0.5, 0.2873]], "relaxed_in": "r²SCAN+rVV10", "starting_structure": "a calculated one from the Alexandria database"}, "values": {"refractive_index_at_long_wavelengths": 1.93, "electronic_permittivity": 3.71, "refractive_index_at_589_nm": 2.01, "refractive_index_at_589_nm_by_polarisation": {"nearly perpendicular to the ab plane": 1.99, "along b": 2.01, "at 9° from a": 2.02}, "birefringence_at_long_wavelengths": 0.028, "birefringence_at_589_nm": 0.032, "abbe_number": 15, "onset_of_direct_absorption_at_1_per_μm_eV": 3.6, "onset_above_band_gap_eV": 0.25, "onset_of_direct_absorption_at_10_per_μm_eV": 3.94, "direct_absorption_at_589_nm_per_μm": 0, "efficiency_of_an_ideal_solar_cell_0.5_μm_thick_by_direct_absorption_percent": 0.9}, "ground_state": {"method": "r²SCAN+rVV10", "program": "dft", "energy_above_hull_meV_per_atom": 67, "magnetic_order": "none"}, "notes_on_the_results": {"notes": ["Every transition is moved up by 0.45 eV, which makes the least direct gap 3.53 eV, as in HSE06. The band gap in HSE06 is 3.35 eV, and without phonons nothing is absorbed between the two.", "The transition across r²SCAN+rVV10's least direct gap, at the zone-boundary point k = (0, 0, 0.5), is weak: its Kane energy 2|p|²/m is 0.80 eV, as a mean over polarisations. The first transition at that point whose mean Kane energy is 1 eV or more lies 1.19 eV higher.", "Some polarisation reaches 1 per μm at 3.54 eV, and at 3.81 eV all of them do, a spread of 0.26 eV. The first polarisation lies nearly perpendicular to the ab plane and the last along b, 90° apart.", "Up to 11 eV, the mean ε₂, smoothed by 0.1 eV, has peaks of 5.8 at 5.9 eV and 3.6 at 8.5 eV.", "Spin–orbit coupling, which is left out, narrows the least direct gap by 0.09 eV, and may move the onsets by as much."]}, "run_times": {"this_property": ["HSE06 single point with band energies (8 atoms, 45 k-points, bands at 9 k-points): 44 s on 16 vCPUs (Intel Xeon).", "r²SCAN+rVV10 single point with independent-particle optics (8 atoms, 54 k-points, 115 bands, k·p interpolation between the k-points): 72 s on 4 vCPUs (Intel Xeon).", "r²SCAN+rVV10 single point with independent-particle optics (8 atoms, 54 k-points, 1 k-point for the optics, 24 empty bands): 73 s on 4 vCPUs (Intel Xeon).", "Together these used 21 vCPU-minutes."]}}